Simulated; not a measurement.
{"formula": "Ba3InGa2O8", "space_group": "C2/m", "property": "a calculation that gave no result", "of": {"calculation": "a fit to the energies of spin orders", "settings": {"transition": "Curie"}}, "method": {"name": "a fit to the energies of spin orders, for the crystal as relaxed in r²SCAN", "program": "The DFT code for the ground state"}, "notes": ["The remaining notes are on the crystal's structure and ground state.", "Where the moments lie on non-metals, the gap in r²SCAN can be far narrower than a hybrid functional's.", "r²SCAN can choose the wrong magnetic order, or give one to a crystal that really has none."], "caution": "Some of these results are doubtful; see the notes after them.", "structure": {"cell": {"a": 10.165, "b": 5.835, "c": 7.467, "beta": 93.72}, "sites": [["Ba", "2a", 0, 0, 0], ["Ba", "4i", 0.3334, 0, 0.3398], ["In", "2c", 0, 0, 0.5], ["Ga", "4i", 0.3388, 0, 0.7707], ["O", "4i", 0.1597, 0, 0.7173], ["O", "4i", 0.3868, 0, 0.0111], ["O", "8j", 0.0951, 0.2473, 0.3404]], "relaxed_in": "r²SCAN", "starting_structure": "a calculated one from the Alexandria database"}, "ground_state": {"method": "r²SCAN", "program": "dft", "energy_above_hull_meV_per_atom": 73, "magnetic_order": "ferromagnetic", "kind_of_order_is_decided_in_this_method": false}, "notes_on_the_results": {"notes": ["Those differ slightly, which adds to the error of any difference between the runs, and can by itself fail a check.", "The calculation in r²SCAN gave no ordering temperature. The couplings were to be fitted to the energies of collinear orders. 12 runs were made, in cells of up to 56 atoms, of which 6 are left out, for moments that changed their sizes or directions. The k-meshes have 12 to 24 points. That leaves too few to fix the couplings, so there are no values. Spins that turn over or change size with their order don't follow a Heisenberg model.", "The remaining notes are on the crystal's structure and ground state.", "The crystal's relaxation began in space group P-3m1 with 14 atoms in the primitive cell, and didn't keep that symmetry.", "The magnetic order is undecided, since the lowest states are too close to rank with confidence.", "The gap depends on the order: in r²SCAN and on the same k-points, another state, with opposed spins and no net moment, has a gap that is 0.09 eV wider."]}, "run_times": {"this_calculation": ["r²SCAN single point, 16 runs (spin-polarised): from 10 s to 39 s (both of those: 56 atoms, 12 k-points) on 16 vCPUs, summing to 5.5 min.", "r²SCAN single point, 2 runs (28 atoms, 24 k-points, spin-polarised): 29 to 68 s each on 16 vCPUs.", "Together these used 1.9 vCPU-hours."]}}